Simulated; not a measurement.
{"formula": "Hf2ZrRh4Si4", "space_group": "Immm", "property": "optical response and colour of a metal", "method": {"name": "r²SCAN", "program": "dft", "known_error": "In our tests on 21 metals, its reflectance near 633 nm missed the measured one by 4 percentage points in the median, but by 19 to 28 in copper, TiN and AuAl₂, and in an earlier test by 38 in VN."}, "notes": ["The spectrum is that of independent particles, without local fields or spin–orbit coupling. The free electrons' damping isn't calculated, but taken as 0.1 eV. The transitions between bands are smeared by 0.1 eV, and their lifetimes, which would smooth peaks and dips, are left out.", "A reflectance is a flat surface's at normal incidence, and the colour is that of its mirror reflection in daylight. They and ε are means over polarisations. The film is free-standing and has that mean ε, and the sunlight is AM1.5G. The sphere is far smaller than the wavelength, and a value for a range is a mean over photon energy.", "The lowest plasmon is taken as the first energy at which ε₁ rises through zero with an ε₂ under 2, or under 5 if that zero is sharp. The strongest peak of energy loss can lie far higher. Over 8 eV ε₁ often grazes zero, so the plasmon can be many eV wide, and another zero could have counted. Its energy hasn't been tested against measurement."], "values": {"unscreened_plasma_energy_of_free_electrons_eV": 3.46, "least_unscreened_plasma_energy_over_polarisations_eV": 2.51, "polarisation_of_plasmon_and_onset": "along a", "lowest_plasmon_eV": 19.76, "interband_onset_eV": null, "reflectance_percent": {"450 nm": 50, "550 nm": 50, "633 nm": 51, "650 nm": 51}, "permittivity_at_633_nm": {"ε1": 5.7, "ε2": 21}, "interband_ε2": {"0.5 eV": 41, "0.75 eV": 21, "1 eV": 16, "1.25 eV": 23, "1.5 eV": 24, "2 eV": 20, "3 eV": 14, "5 eV": 8.7}, "colour_CIELAB": {"L*": 76, "a*": 0, "b*": 0, "C*": 0}, "sunlight_absorbed_by_an_opaque_piece_percent": 47, "daylight_through_a_10_nm_film_percent": 23, "width_of_hyperbolic_range_eV": 0.0, "absorption_of_a_small_sphere_in_water_um2_per_um3": {"400 to 700 nm": 13, "700 to 1350 nm": 5.0}, "mean_interband_ε2_from_800_to_2500_nm": 23}, "structure": {"cell": {"a": 3.835, "b": 6.831, "c": 12.967}, "sites": [["Hf", "4i", 0, 0, 0.3772], ["Zr", "2b", 0, 0.5, 0.5], ["Rh", "8l", 0, 0.2028, 0.1728], ["Si", "4g", 0, 0.3122, 0], ["Si", "4j", 0.5, 0, 0.2188]], "relaxed_in": "r²SCAN", "starting_structure": "a guess, made by putting other elements into another crystal's structure, and relaxing or resizing it with learned potentials"}, "ground_state": {"method": "r²SCAN", "program": "dft", "energy_above_hull_meV_per_atom": 9, "magnetic_order": "none"}, "notes_on_the_results": {"notes": ["The free electrons' plasma energy is 3.46 eV (4.4 along a, 2.5 along b and 3.3 along c). The plasmon is given for light polarised along a, where the crystal conducts best. That polarisation's ε₁ first rises through zero at 1.08 eV, but with an ε₂ of 16 that is too damped to count as a plasmon. The lowest zero that is sharp, or has little loss, is the plasmon at 19.76 eV.", "Up to 8 eV, the mean ε₂ of the transitions between bands has a local peak of 24 at 1.5 eV. For light polarised along a, the ε₂ of the transitions between bands is already over 1 at 0.3 eV, the lowest energy that is looked at, so no onset is given. A clear window, in which it stays under 1 just above the plasmon, is looked for only where the plasmon lies under 5 eV.", "At 633 nm, depending on the polarisation, it reflects 52% along a, 54% along b and 46% along c, a contrast of 8 points.", "The absorption of a small sphere of it in water has no strong, clear peak between 0.5 and 5 eV, but rises to 48 μm² per μm³ by 5 eV. The sphere's plasmon needs ε₁ near −3.5 and a small ε₂.", "From 2.35 eV to 3.69 eV, ε₁ is negative for one polarisation and positive for another, and that is the widest of several such stretches. But to count as hyperbolic it has to be larger in size than ε₂ in both, and no such range is 0.05 eV wide. Within that stretch it comes nearest at 2.84 eV, where ε is −0.34 + 12i along a, −4.0 + 17i along b and 6.8 + 16i along c."]}, "run_times": {"this_property": ["r²SCAN single point with independent-particle optics (11 atoms, 432 k-points, 162 bands, k·p interpolation between the k-points): 2.8 min on 4 vCPUs (AMD EPYC)."]}}